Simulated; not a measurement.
{"formula": "Mn3CoRh12", "space_group": "P4/mmm", "property": "orbital make-up of the electronic states", "method": {"name": "r²SCAN, with Löwdin's projections of the states", "program": "our DFT code", "known_error": "In our tests on 61 crystals, our DFT code and VASP agreed within 0.05 eV on a centre and 1 point on a share nine times in ten, but another choice of orbitals often changes a share by 10 to 60% of itself, and typically moves a centre by 0.1 eV, or by 0.3 for an early metal's d and 0.7 for a metal's p."}, "notes": ["Our DFT code projects the states on free atoms' orbitals, made orthogonal by Löwdin's method, and our own script averages over energy, so counts and shares are approximate.", "A shell's centre is the mean energy of the middle 80% of its filled states, over all its element's atoms, and its marks are the means around their 10% and 90% points. Its count includes its share of the bonds, so a formally empty shell has one too.", "Energies are from the Fermi level, and states are counted down to −12 eV. A shell may have gaps between its marks, so its centre is a mean and needn't be a level. Weight in a distant band can pull a mark far out, and the centre too.", "Densities of states are of both spins, and are converged to about 5%, except beside narrow peaks and in dips. Those at the Fermi level are averaged over about 0.1 eV, so beside a steep edge they take in its tail.", "The rest of the states lies in shells that aren't named, such as most elements' outer s, or in no orbital, as between the atoms. Most metals' empty p shells aren't projected on, so their neighbours' counts and shares take in part of that weight.", "The remaining notes are on the crystal's structure and ground state.", "r²SCAN puts the magnetic metals Cr, Fe and Co too low in energy beside many of their compounds, so one that has been made can seem unstable, most of all where that element is among its competing phases.", "r²SCAN can give a metal moments that are too large, or that the real one lacks, and can choose the wrong order."], "structure": {"cell": {"a": 3.784, "c": 15.185}, "sites": [["Mn", "1a", 0, 0, 0], ["Mn", "2g", 0, 0, 0.2522], ["Co", "1b", 0, 0, 0.5], ["Rh", "1c", 0.5, 0.5, 0], ["Rh", "1d", 0.5, 0.5, 0.5], ["Rh", "2h", 0.5, 0.5, 0.2514], ["Rh", "4i", 0, 0.5, 0.126], ["Rh", "4i", 0, 0.5, 0.3786]], "relaxed_in": "r²SCAN", "starting_structure": "a calculated one from the Alexandria database"}, "values": {"filled_shells": {"Mn 3d": {"electrons_per_atom": 5.5, "centre_eV": -2.85, "lower_mark_eV": -4.9, "upper_mark_eV": -0.8}, "Co 3d": {"electrons_per_atom": 7.5, "centre_eV": -3.04, "lower_mark_eV": -5.2, "upper_mark_eV": -0.8}, "Rh 4d": {"electrons_per_atom": 8.3, "centre_eV": -2.88, "lower_mark_eV": -5.2, "upper_mark_eV": -0.6}}, "states_at_the_fermi_level_per_eV_per_atom": 1.0, "mean_states_per_eV_per_atom_in_ranges_from_the_fermi_level": {"−1.5 to 0 eV": 1.4, "−0.3 to 0 eV": 1.1, "0 to 0.3 eV": 0.91, "0 to 1.5 eV": 0.85}, "shares_at_the_fermi_level_percent": {"Rh 4d": 75, "Mn 3d": 10, "Co 3d": 6, "the rest": 9}, "states_at_the_fermi_level_per_eV_per_atom_of_its_element": {"Mn 3d": 0.52, "Co 3d": 0.93, "Rh 4d": 1.01}}, "ground_state": {"method": "r²SCAN", "program": "our DFT code", "energy_above_hull_meV_per_atom": 17, "magnetic_order": "ferrimagnetic"}, "notes_on_the_results": {"notes": ["Within 1.5 eV of the Fermi level the density of states, per eV and atom and averaged over about 0.1 eV, is highest (1.67) at −1.20 eV. Within 1.5 eV of the Fermi level it is lowest (0.32) at the upper end of that range."]}, "run_times": {"this_property": ["Our DFT code, r²SCAN single point with density of states (16 atoms, 243 k-points, 1,445-point k-mesh for the density of states, spin-polarised): 4.4 min on 16 vCPUs (Intel Xeon)."]}}